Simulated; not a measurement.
{"formula": "SrPdAsO6", "space_group": "P312", "property": "magnetic ordering temperature, exchange couplings and magnons", "method": {"name": "r²SCAN linear response, with a classical Monte Carlo", "program": "The DFT code and UppASD 6.0.2", "known_error": "Our tests had too few crystals with such spins to give its error, but a weak ferromagnet's temperature can be over ten times too high."}, "notes": ["These values belong to the calculated collinear order, which may well not be the real one, and another order would have others.", "The spins are turned slightly, with all the electrons free to relax, and the energy is mapped on E = −Σ J e·e over pairs of unit vectors, so a positive J favours parallel spins.", "The response is on a k-mesh of 900 points, with 102 empty bands and a smearing of 0.1 eV.", "The Curie–Weiss temperature is much rougher than an ordering temperature, and can have the wrong sign where couplings compete.", "The remaining notes are on the crystal's structure and ground state.", "Without a U, r²SCAN can turn an insulating oxide or halide with moments into a metal.", "r²SCAN can give a metal moments that are too large, or that the real one lacks, and can choose the wrong order."], "caution": "Some of these results are doubtful; see the notes after them.", "structure": {"cell": {"a": 5.03, "c": 5.432}, "sites": [["Sr", "1a", 0, 0, 0], ["Pd", "1d", "1/3", "2/3", 0.5], ["As", "1f", "2/3", "1/3", 0.5], ["O", "6l", 0.3853, 0.0206, 0.6939]], "relaxed_in": "r²SCAN", "starting_structure": "a calculated one from the Alexandria database"}, "values": {"curie_temperature_K": null}, "ground_state": {"method": "r²SCAN", "program": "dft", "energy_above_hull_meV_per_atom": 96, "magnetic_order": "ferromagnetic", "kind_of_order_is_decided_in_this_method": false}, "notes_on_the_results": {"notes": ["None of the figures below is given as a value, since its spins lie on molecules or small clusters, whose atoms turn together, and the model takes each atom for a spin of its own.", "An oxide or a halide without a gap is often a false metal, whose couplings can be far from the real crystal's.", "In this calculation it is a metal. Its spins are Pd 0.32 and O 0.11 μB, with what they induce around them.", "The chief couplings in meV, each with the first atom's number of such neighbours: Pd–O +7.66 (6 at 1.97 Å), +2.62 (6 at 3.55 Å); O–O −1.23 (1 at 2.45 Å), +1.03 (2 at 2.60 Å), +4.33 (1 at 2.73 Å), +0.58 (2 at 2.88 Å), +4.80 (1 at 2.93 Å), +1.21 (2 at 3.27 Å), −1.67 (1 at 3.91 Å), −0.05 (1 at 3.91 Å). They are chosen by strength, number and nearness, and the strongest left out is Pd–Pd +0.86 (6 at 5.03 Å).", "All of one atom's couplings add up to: Pd +66.2, O +23.7 meV. The model fades them out between 7 and 14 Å, and each sum is of the faded ones, though the chief couplings are given whole.", "In the model this order is stable against every small turn, so no spiral, canting or other order lies lower.", "In a classical Monte Carlo (UppASD) it orders at 76 K, against 133 K in mean field. Moments this small change their size as they turn, which the model leaves out, so the temperatures may be wrong by a factor of two or more. The Curie–Weiss temperature is +129 K.", "Magnons, by UppASD's linear spin-wave theory without anisotropy: their band is 611 meV wide, and the stiffness D of ħω = Dq² is 270 meV Å², the geometric mean of three principal values that run from 54 to 600. That is an exchange stiffness A of 0.91 pJ/m. The higher magnons would be broadened by the electrons' spin flips. The model holds these small moments at a fixed size, so its magnons may be far off.", "The remaining notes are on the crystal's structure and ground state.", "The magnetic order is undecided, since the lowest states are too close to rank with confidence.", "The Pd ions lie on a symmetry axis and, by a rough count from the net moment, may have their d level partly filled. Uniform strains that split it led to no clearly lower state, but no run started from a Jahn–Teller distortion that alternates from ion to ion. So r²SCAN could have missed a gap that needs such a distortion, or an order of the orbitals or charges."]}, "run_times": {"this_property": ["r²SCAN single point (9 atoms, 150 k-points, spin-polarised, light settings): 12 s on 4 vCPUs (AMD EPYC).", "r²SCAN single point with exchange couplings (9 atoms, 900 k-points, spin-polarised): 41 min on 16 vCPUs (AMD EPYC).", "UppASD, classical Heisenberg Monte Carlo temperature scan with the model's ground state and spin waves (7 spins and 2,366 couplings per cell, supercells of some thousands of spins): 51 s on 16 vCPUs (AMD EPYC).", "Together these used 11 vCPU-hours."]}}